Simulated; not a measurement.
{"property": "binding of a point defect to a dislocation", "host": "ZnS", "host_structure": "zinc-blende", "dislocation": "30° Shockley partial", "burgers_vector": "1/6⟨112⟩, 2.20 Å long", "line": "⟨110⟩", "glide_plane": "{111}", "core": "Zn core", "form": "glide set, unreconstructed", "defect": "Se in place of S", "series": ["Substitutes for S, and its vacancy, at the 30° Shockley partial (Zn core) in ZnS, by defect", "Se in place of S at the dislocations of ZnS, by dislocation"], "definition": "The defect's energy in the perfect crystal less that at its best place found at the core, each over the same cell without it, so that a positive value means attraction. The defect is defined by the atoms added and removed, and may take any shape. The main value has the Fermi level at the middle of each method's own gap, and on each side the charge that HSE06 makes stable there, among those found. The cores' own bands keep their filling.", "cell": "A periodic cell of 576 atoms, 15.2 Å long along the line, has two straight dislocations of opposite sign, joined by a ribbon of intrinsic stacking fault. Each lies 18 Å from the nearest other, and the cell was strained to cancel its mean stress, except along the line. The two cores are chemically unlike, and can carry opposite charges, which shifts each one's electrostatic potential. One dislocation takes the defect.", "method": "Plane-wave PAW DFT in our DFT code, at 0 K, with no vibrations or spin–orbit coupling. Every run has a cutoff of 330 eV (the middle of its fade, and below the program's default for many elements) and Gaussian smearing of 0.01 eV. r²SCAN relaxed the structures, at its own lattice. The values in HSE06 and a dielectric-dependent r²SCAN hybrid (18.4% exact exchange, which is 1/ε∞ in r²SCAN) are single points on those. Each supercell's energy follows our DFT code's search for lower electronic states, magnetic ones included. The reference is a perfect supercell of 576 atoms with the same length along the line. Forces are under 0.02 eV/Å, at the k-point (¼, ¼, ¼). Charged cells have Kumagai and Oba's correction, with r²SCAN's static permittivity (a mean of 8.5), and the two cells are aligned by the potential at the atoms farthest from the cores. A charge counts only where our own test finds its carriers bound to the defect, and not spread through the cell or along a core. A carrier that only a hybrid's own relaxation would trap is missed.", "search": "At the core the learned potential PET-MAD made 57 relaxations, from unlike sites and from random leaps. At each charge of the main search another learned potential relaxed 34 starts. DFT relaxed 18 structures: the lowest of those and some sites picked for their strain or bonding, and at other charges its own lowest and some with a bond opened. The perfect crystal was searched likewise, with 3 in DFT.", "known_errors": "This kind of calculation missed its small check against measurements. In Si, r²SCAN binds neutral O 44% and neutral B 90% more strongly than measured, and neutral Au 53% more weakly, though measurements average over sites. A weaker check of sites, mostly against images of nitride alloys, passed with 9 of 10: in eight cases in GaN, AlN and diamond (four from one experiment) r²SCAN puts the solute on the observed side of the core, as its size alone would, and in GaN it picks the dislocation that gathers more Al, but not the one that gathers more Mg. Binding energies in other hosts, and the charge levels, are unchecked. In 15 repeats, a cell with 1.8 times the atoms changed r²SCAN's binding by 0.025 eV (3%) on average, and by up to 0.08 eV (20%) for a charged dopant in GaAs. In 5, a longer line changed it by 0.016 eV (1%) on average. In 29 random cases, two searches from different seeds, one twice as wide and neither with exchanges of atoms, gave main values within 0.05 eV in 25. For a vacancy and an interstitial in SiC they differed by 0.6 and 0.7 eV (19 and 66%). In 6 cases the energy at some charge differed by over 0.1 eV, so the other charges and the levels are less sure. On 67 bindings in 14 semiconductors, r²SCAN in VASP differed by 0.024 eV (2%) on average, and at most by 0.18 eV (43%), for Cu in InP. That leaves out five in which VASP ended in another spin state, and those in which it gave no value. In 58 tests of r²SCAN, PBEsol and RPBE on small cells, these settings gave forces within 0.5% of those at 600 eV with the default cores.", "charge": {"at_the_core": 0, "in_the_perfect_crystal": 0}, "binding_energy_eV": {"r²SCAN": 0.1, "HSE06": 0.09, "dielectric-dependent r²SCAN hybrid": 0.1}, "by_charge": {"+2": {"r²SCAN at the core": "changes the other dislocation's bonds, probably by passing carriers to it", "r²SCAN in the perfect crystal": "leaves holes in a band"}, "0": {"r²SCAN at the core": "4 Zn at 2.41–2.48 Å, 0.0 μB", "r²SCAN in the perfect crystal": "4 Zn at 2.42 Å, 0.0 μB", "binding_eV": {"r²SCAN": 0.1, "HSE06": 0.09}}, "−1": {"r²SCAN at the core": "4 Zn at 2.41–2.49 Å, 1.0 μB, but not stable while the clean core is neutral, so the core itself may hold these carriers", "r²SCAN in the perfect crystal": "not calculated"}, "−2": {"r²SCAN at the core": "4 Zn at 2.42–2.50 Å, 0.0 μB, but not stable while the clean core is neutral, so the core itself may hold these carriers", "r²SCAN in the perfect crystal": "leaves electrons in a band"}}, "charge_levels": {"about": "Transitions between the charges that count, in eV above the perfect crystal's valence edge, so with no shallow, hydrogen-like ones. HSE06 has only the charges that r²SCAN makes stable, or nearly so, in or near its gap, at the core or in the crystal. The core's are given only within the window in which the clean core stays neutral, as judged by the clean array's bands and by opening or forming a bond to trap two carriers, with like trials of one.", "r²SCAN": {"crystal's_gap": 2.71, "in_the_perfect_crystal": "none found", "window": [0.99, 1.88], "at_the_core": "none found", "binding_eV_with_the_Fermi_level_at_the_window's_ends": [0.1, 0.12]}, "HSE06": {"crystal's_gap": 3.38, "in_the_perfect_crystal": "none found", "window": [1.05, 2.42], "at_the_core": "none found", "binding_eV_with_the_Fermi_level_at_the_window's_ends": [0.09, 0.11]}}, "by_place": {"about": "r²SCAN's binding at each unlike place that it relaxed, with the charge 0 there and in the perfect crystal.", "columns": ["x from the core's middle (Å)", "y", "the clean site's volume (% over the crystal's)", "nearest atoms", "binding (eV)"], "rows": [[-0.4, -3.9, 3.9, "4 Zn at 2.41–2.48 Å", 0.1], [2.0, -0.9, 3.5, "4 Zn at 2.34–2.50 Å", 0.06], [-1.9, -0.9, 2.4, "4 Zn at 2.34–2.50 Å", 0.05], [-8.8, 8.4, 0.1, "4 Zn at 2.42–2.43 Å", 0.0, "between the dislocations"], [0.1, 2.4, -1.8, "4 Zn at 2.34–2.45 Å", -0.06]]}, "structures_in_r²SCAN": {"about": "Of the main states. Atoms are given in Å from the guest, with z along the line, and at the core y normal to {111}. The crystal's nearest neighbours are 2.33 Å apart. A Löwdin charge depends on its basis, and suits only a comparison of the two places.", "clean_core": {"period_ang": 3.81, "in_7.62_ang_of_line": {"rings_of_3_4_5_or_7_atoms": {}, "atoms_without_their_four_usual_neighbours": {"Zn bonded to 3 S": 2}}, "shortest_and_longest_bonds_ang": {"Zn–S": [2.24, 2.41]}, "least_and_greatest_bond_angle_deg": [95, 126]}, "at_the_core": {"ang_from_the_core's_middle": 4.0, "side": "away from the extra half-plane (stretched)", "clean_site's_Voronoi_volume_percent_over_the_crystal's": 3.9, "clean_site's_neighbours": {"Zn": 4}, "nearest_atoms": "4 Zn at 2.41–2.48 Å", "ang_off_its_site": 0.02, "host_atoms_that_moved_over_0.3_bonds": 0, "Lowdin_charge_e": -1.07, "moment_added_to_the_cell_muB": 0.0, "atoms": ["Se 0.00 0.00 0.00", "Zn -1.23 0.71 1.95", "Zn 2.33 0.69 0.35", "Zn -1.24 0.72 -2.01", "Zn -0.02 -2.48 0.11", "S 3.38 -0.09 -1.58", "S -1.44 3.07 1.64", "S -0.01 -0.01 -3.82", "S 1.10 -3.19 -1.80", "S 0.00 -0.01 3.85", "S -3.42 -0.05 1.84", "S -2.25 -3.17 0.03", "S 1.10 -3.19 2.04", "S 2.45 3.06 0.61", "S -3.43 -0.05 -1.99", "S -1.45 3.08 -2.21", "S 3.38 -0.09 2.26", "Zn 2.23 0.66 -3.47"]}, "in_the_perfect_crystal": {"nearest_atoms": "4 Zn at 2.42 Å", "ang_off_its_site": 0.0, "host_atoms_that_moved_over_0.3_bonds": 0, "Lowdin_charge_e": -1.08, "moment_added_to_the_cell_muB": 0.0, "relaxation_volume_from_the_cell's_pressure_ang3": 5.9, "atoms": ["Se 0.00 0.00 0.00", "Zn -1.14 0.81 -1.98", "Zn -1.14 0.81 1.98", "Zn 0.00 -2.42 0.00", "Zn 2.29 0.81 0.00", "S 0.00 0.00 3.83", "S 0.00 0.00 -3.83", "S 3.32 0.00 1.92", "S 2.21 3.14 0.00", "S 1.11 -3.13 1.92", "S 1.11 -3.13 -1.92", "S -2.22 -3.13 0.00", "S 3.32 0.00 -1.92", "S -1.11 3.14 1.92", "S -1.11 3.14 -1.92", "S -3.33 0.00 1.92", "S -3.33 0.00 -1.92"]}}, "run_times": ["r²SCAN relaxation of the host alone in the dipole's cell, with a search for lower electronic states, in our DFT code (576 atoms): 43 s on one H100.", "a search of a defect's sites and shapes, with the learned potential PET-MAD, 2 runs (576 atoms): 196 to 213 s each on 16 vCPUs (AMD EPYC 9755).", "r²SCAN relaxation of the defect in the dipole's cell, with a search for lower electronic states, in our DFT code, 18 runs (576 atoms): 42 to 358 s each on one H100.", "relaxations with a learned potential, and not DFT, 7 runs (576 atoms): 4 to 10 s each on one shared H100.", "r²SCAN relaxation of the host after the guest has left, in the dipole's cell, with a search for lower electronic states, in our DFT code, 4 runs (576 atoms): 47 to 63 s each on one H100.", "HSE06 single point of the defect in the dipole's cell, with a search for lower electronic states, in our DFT code, 3 runs (576 atoms): 103 to 108 s each on one H100.", "HSE06 single point of the host alone in the dipole's cell, with a search for lower electronic states, in our DFT code (576 atoms): 93 s on one H100.", "r²SCAN relaxation of carriers that the clean core traps, in the dipole's cell, with a search for lower electronic states, in our DFT code, 6 runs (576 atoms): 62 to 359 s each on one H100.", "HSE06 single point of carriers that the clean core traps, in the dipole's cell, with a search for lower electronic states, in our DFT code, 3 runs (576 atoms): 88 to 90 s each on one H100.", "dielectric-dependent r²SCAN hybrid single point of the defect in the dipole's cell, with a search for lower electronic states, in our DFT code (576 atoms): 140 s on one H100.", "dielectric-dependent r²SCAN hybrid single point of the host alone in the dipole's cell, with a search for lower electronic states, in our DFT code (576 atoms): 127 s on one H100.", "r²SCAN relaxation of the host alone in the perfect supercell, with a search for lower electronic states, in our DFT code (576 atoms): 36 s on one H100.", "r²SCAN relaxation of the defect in the perfect supercell, with a search for lower electronic states, in our DFT code, 3 runs (576 atoms): 44 to 54 s each on one H100.", "HSE06 single point of the defect in the perfect supercell, with a search for lower electronic states, in our DFT code (576 atoms): 105 s on one H100.", "HSE06 single point of the host alone in the perfect supercell, with a search for lower electronic states, in our DFT code (576 atoms): 92 s on one H100.", "dielectric-dependent r²SCAN hybrid single point of the defect in the perfect supercell, with a search for lower electronic states, in our DFT code (576 atoms): 142 s on one H100.", "dielectric-dependent r²SCAN hybrid single point of the host alone in the perfect supercell, with a search for lower electronic states, in our DFT code (576 atoms): 130 s on one H100."]}